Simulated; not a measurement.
{"material": "amorphous Ge₂₁As₉Se₇₀", "nominal_atomic_percent": {"As": 9.0, "Ge": 21.0, "Se": 70.0}, "how_its_cells_were_made": "A learned potential (a NEP) cooled 6 melts of about 100 atoms (starting temperature 1200 K) at 0.7 K/ps, under 0.3 GPa, and another, PET-MAD, annealed them. VASP, in r²SCAN+rVV10 without spin, then relaxed each glass's atoms and volume at 0 K. The melts were cooled under a load, which was chosen to bring six trial glasses near their measured densities. So fast a quench leaves more disorder than a real glass has, and the composition may really crystallise or unmix.", "cell": "Number 3 of 6. One cell's values scatter about the glass's.", "atoms_in_the_cell": {"As": 8, "Ge": 21, "Se": 69}, "structure": {"method": "A learned potential's quench, last relaxed in r²SCAN+rVV10 by our DFT code.", "cubic_cell_side_angstrom": 14.397, "positions_angstrom": {"As": [[13.21, 4.42, 5.25], [4.31, 1.73, 11.53], [9.0, 6.53, 11.1], [7.89, 12.36, 11.39], [11.1, 3.63, 10.49], [1.16, 4.35, 13.4], [5.33, 4.22, 8.86], [3.92, 7.08, 9.38]], "Ge": [[4.28, 11.67, 6.53], [12.99, 6.52, 11.44], [9.23, 10.87, 0.05], [1.99, 13.48, 0.87], [8.75, 14.01, 2.3], [12.21, 1.03, 6.85], [9.4, 2.5, 2.29], [7.03, 5.01, 14.05], [9.27, 8.15, 7.81], [12.39, 0.31, 10.49], [3.18, 10.74, 0.9], [1.18, 0.94, 12.19], [4.93, 4.97, 1.9], [3.47, 8.04, 3.24], [12.98, 8.12, 8.24], [11.4, 7.3, 5.13], [6.06, 8.54, 5.79], [6.53, 13.7, 6.95], [4.25, 5.33, 5.51], [11.84, 9.64, 1.03], [8.83, 1.34, 5.55]], "Se": [[11.41, 11.79, 0.03], [7.01, 6.79, 12.5], [9.53, 3.3, 4.49], [11.83, 5.6, 3.53], [1.84, 9.57, 2.5], [13.58, 7.75, 5.99], [4.93, 9.49, 14.28], [10.01, 6.19, 6.72], [10.59, 1.49, 11.49], [3.17, 6.47, 1.49], [6.04, 12.3, 5.08], [11.06, 9.52, 8.6], [9.65, 8.73, 0.97], [0.81, 4.7, 3.93], [13.45, 8.44, 14.21], [8.54, 13.17, 8.13], [4.62, 13.26, 8.24], [10.66, 9.44, 4.39], [11.55, 12.61, 9.76], [1.64, 14.06, 5.99], [2.79, 0.08, 10.7], [8.33, 10.22, 12.38], [0.6, 8.84, 9.28], [0.56, 3.1, 2.24], [7.11, 5.89, 1.86], [4.99, 3.76, 14.27], [6.42, 6.2, 5.96], [8.82, 3.52, 13.59], [3.74, 8.92, 10.93], [10.72, 0.65, 1.52], [7.26, 1.46, 2.08], [12.35, 8.72, 12.11], [5.81, 0.4, 12.92], [8.8, 4.32, 10.15], [2.24, 1.25, 14.29], [13.66, 3.99, 0.45], [1.52, 11.65, 13.83], [1.98, 0.55, 3.87], [9.22, 13.55, 4.62], [3.51, 8.0, 13.14], [0.36, 13.78, 2.58], [12.26, 13.08, 6.27], [4.02, 12.75, 1.85], [11.65, 4.9, 12.52], [4.55, 9.46, 7.38], [13.06, 2.03, 4.86], [12.52, 5.99, 9.19], [4.12, 5.09, 10.75], [7.64, 12.23, 1.18], [10.07, 4.34, 0.99], [5.62, 12.62, 12.15], [7.76, 11.26, 9.25], [13.81, 13.81, 12.2], [3.37, 4.07, 7.32], [5.74, 1.98, 9.61], [5.6, 9.09, 3.5], [12.69, 9.9, 3.24], [8.19, 9.58, 6.2], [0.85, 6.4, 12.21], [10.04, 1.62, 7.59], [0.58, 3.1, 11.43], [2.71, 7.12, 5.29], [7.64, 7.67, 9.45], [1.63, 6.78, 8.56], [2.0, 11.76, 5.86], [6.57, 1.55, 6.19], [4.5, 3.66, 3.82], [13.56, 1.5, 8.77], [13.3, 12.29, 8.21]]}}, "density": {"method": "The volume that VASP's r²SCAN+rVV10 gave after the learned potential's quench.", "known_error": "It was about 4% under the measured density in 32 chalcogenide glasses and films.", "g_per_cm3": 4.21}, "thermal_conductivity": {"method": "Calculated by the harmonic theory of Allen and Feldman, in r²SCAN+rVV10 without spin, by our plane-wave PAW DFT code. That relaxed the cell's atoms again at its volume, to 0.003 eV/Å, and found its force constants by perturbation theory, at 300 eV and Γ. They were interpolated to 4×4×4 wavevectors, with the long-ranged forces of the Born charges. A mode's diffusivity sums its couplings to the others by the heat flux, and we gave that sum's delta function a Gaussian's standard deviation of 0.4 meV, which is four spacings of the lower half of the modes. The modes have Bose–Einstein statistics, and the structure is frozen at every temperature. Anharmonicity, the long free paths of sound waves, any electrons' heat and a film's interfaces are left out.", "known_error": "It usually reads low, and it failed its check on changes. For about 35 chalcogenide glasses and films at room temperature, it gave a median of about 0.75 of the measured value, and 0.6 to 1.15 for eight in ten. Most bulk selenides read about 0.7, as did Ge₂Sb₂Te₅, the best-measured film, while one laboratory's films and two Te-rich glasses mostly read high. It followed the changes among bulk Ge–Ga–Se glasses, but among like tellurides it did worse than assuming none. Other temperatures are unchecked, and many such glasses soften or crystallise below 600 K.", "at_300_k_w_per_m_k": 0.156, "along_x_y_and_z_at_300_k_w_per_m_k": [0.131, 0.138, 0.198], "by_temperature_w_per_m_k": {"100 K": 0.138, "150 K": 0.148, "200 K": 0.152, "250 K": 0.154, "300 K": 0.156, "400 K": 0.157, "500 K": 0.158, "600 K": 0.158}}, "dielectric_response": {"method": "Perturbation theory in r²SCAN+rVV10 by our DFT code, on one shifted k-point, with the ions' part from the harmonic modes at Γ. One soft mode can dominate that part in a cell.", "known_error": "These weren't checked against measurements, and defect levels in a quenched cell's gap can inflate them. In 99 chalcogenide cells the electronic constant was a median 6% above that of a method in VASP, and the static one 9%.", "electronic_dielectric_constant": 6.32, "static_dielectric_constant": 8.27, "mean_born_charges_e": {"As": 1.64, "Ge": 2.44, "Se": -0.93}}, "run_times": ["r²SCAN+rVV10 relaxation, perturbation theory with a field and Allen–Feldman sums in our DFT code (98 atoms): 1,123 s on 16 vCPUs (AMD EPYC)."]}